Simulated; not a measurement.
{"formula": "C12H12N6O4", "space_group": "P-1", "property": "band gap under pressure", "method": {"name": "r²SCAN+rVV10, from cells of slightly less and more volume with the shape and atoms relaxed, at 0 K", "program": "dft", "known_error": "In our tests of r²SCAN on nine mostly stiff crystals without moments, the gap's dE/d ln V was on average 1.0 eV from the measured one and its dE/dP 7 meV per GPa, though a soft crystal's error per GPa can be many times that."}, "notes": ["Its molecules, chains or layers are only weakly bound to one another, so the modulus, and any slope per GPa, is rough.", "The remaining notes are on the crystal's structure and ground state.", "In a crystal of molecules, the gap in r²SCAN+rVV10 was typically 35 to 45% narrower than by G₀W₀ in our tests."], "caution": "Some of these results are doubtful; see the notes after them.", "values": {"gap_slope_with_pressure_meV_per_GPa": -56.3, "gap_slope_with_log_volume_eV": 0.72, "least_direct_gap_slope_with_log_volume_eV": 0.99, "hydrostatic_bulk_modulus_GPa": 12.9}, "structure": {"cell": {"a": 4.965, "b": 5.474, "c": 12.131, "alpha": 86.59, "beta": 85.3, "gamma": 84.06}, "sites": [["C", "2i", 0.0387, 0.1645, 0.0795], ["C", "2i", 0.1577, 0.7747, 0.9948], ["C", "2i", 0.1966, 0.9382, 0.0748], ["C", "2i", 0.3301, 0.8047, 0.6383], ["C", "2i", 0.3644, 0.0303, 0.6984], ["C", "2i", 0.4054, 0.8611, 0.154], ["H", "2i", 0.0703, 0.2927, 0.1408], ["H", "2i", 0.1663, 0.8508, 0.5836], ["H", "2i", 0.1752, 0.0937, 0.7445], ["H", "2i", 0.2825, 0.6009, 0.9906], ["H", "2i", 0.2812, 0.6522, 0.6962], ["H", "2i", 0.4246, 0.1778, 0.6403], ["O", "2i", 0.428, 0.0336, 0.2259], ["O", "2i", 0.4587, 0.3366, 0.845], ["N", "2i", 0.121, 0.6083, 0.3837], ["N", "2i", 0.2749, 0.4452, 0.402], ["N", "2i", 0.4225, 0.2677, 0.4338]], "relaxed_in": "r²SCAN+rVV10", "starting_structure": "a measured one from the Crystallography Open Database"}, "ground_state": {"method": "r²SCAN+rVV10", "program": "dft", "energy_above_hull_meV_per_atom": 345, "band_gap_eV": 3.18, "magnetic_order": "none"}, "notes_on_the_results": {"notes": ["With 2% less and more volume (steps of 0.02 in ln V), and the shape and atoms relaxed, the pressure changes by +0.28 and −0.24 GPa, which is a bulk modulus of 12.9 GPa. Each 1% of volume changes a by 0.59%, b by 0.36% and c by 0.04%, and the angles too.", "The r²SCAN+rVV10 gap changes by −15 meV when squeezed and by +14 meV when stretched, so dE/d ln V is 0.72 eV and dE/dP is −56.3 meV per GPa.", "The least direct gap changes by −21 meV when squeezed and by +19 meV when stretched, so its dE/d ln V is 0.99 eV and its dE/dP is −77.2 meV per GPa.", "A slope of under 1 eV in the volume is within the method's error, so even its sign is unsure.", "The remaining notes are on the crystal's structure and ground state.", "Its volume ends 9% smaller and its cell's a ends 6% shorter than in the measured structure from which it began. The calculation leaves out thermal and zero-point expansion."]}, "run_times": {"this_property": ["r²SCAN+rVV10 relaxation in a fixed cell, 11 runs (34 atoms, 128 k-points): from 28 s (1 step) to 79 s (9 steps) on 16 vCPUs, summing to 9.0 min.", "r²SCAN+rVV10 single point with band energies, 3 runs (34 atoms, 32 k-points): from 6 s (bands at 57 k-points) to 13 s (bands at 56 k-points) on 16 vCPUs, summing to 28 s.", "Together these used 2.5 vCPU-hours."]}}